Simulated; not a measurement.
{"formula": "BaAg2TiS4", "space_group": "I222", "property": "band gap under pressure", "method": {"name": "r²SCAN, from cells of slightly less and more volume with the shape and atoms relaxed, at 0 K", "program": "dft", "known_error": "In our tests of r²SCAN on nine mostly stiff crystals without moments, the gap's dE/d ln V was on average 1.0 eV from the measured one and its dE/dP 7 meV per GPa, though a soft crystal's error per GPa can be many times that."}, "notes": ["The remaining notes are on the crystal's structure and ground state.", "r²SCAN puts Cu's and Ag's filled d levels too high, so such a compound's gap is typically 0.6 to 1.1 eV too narrow, and can close."], "structure": {"cell": {"a": 6.551, "b": 7.21, "c": 8.194}, "sites": [["Ag", "4i", 0, 0, 0.3199], ["Ba", "2b", 0.5, 0, 0], ["Ti", "2d", 0, 0.5, 0], ["S", "8k", 0.1892, 0.3102, 0.837]], "relaxed_in": "r²SCAN", "starting_structure": "a calculated one from the Alexandria database"}, "values": {"gap_slope_with_pressure_meV_per_GPa": -65.8, "gap_slope_with_log_volume_eV": 2.61, "least_direct_gap_slope_with_log_volume_eV": 2.61, "hydrostatic_bulk_modulus_GPa": 39.6}, "ground_state": {"method": "r²SCAN", "program": "dft", "energy_above_hull_meV_per_atom": 2, "band_gap_eV": 0.59, "magnetic_order": "none"}, "notes_on_the_results": {"notes": ["With 2% less and more volume (steps of 0.02 in ln V), and the shape and atoms relaxed, the pressure changes by +0.84 and −0.74 GPa, which is a bulk modulus of 39.6 GPa. Each 1% of volume changes a by 0.11%, b by 0.50% and c by 0.39%.", "The r²SCAN gap changes by −51 meV when squeezed and by +54 meV when stretched, so dE/d ln V is 2.61 eV and dE/dP is −65.8 meV per GPa.", "The gap stays direct, so the least direct gap has nearly the same slope."]}, "run_times": {"this_property": ["r²SCAN relaxation in a fixed cell, 8 runs (8 atoms, 6×6×6 k-mesh): from 12 s to 19 s (both of those: 3 steps) on 16 vCPUs (AMD EPYC), summing to 2.1 min.", "r²SCAN single point with band energies, 3 runs (8 atoms, 5×5×5 k-mesh, bands at 37 k-points): 16 to 17 s each on 4 vCPUs (AMD EPYC), summing to 50 s.", "Together these used 37 vCPU-minutes."]}}